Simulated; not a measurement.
{"formula": "VMn4Ga3", "space_group": "P4/mmm", "property": "Bader charges", "method": {"name": "r²SCAN, with Bader's analysis of the density", "program": "our DFT code", "known_error": "In our tests on over 100 crystals, our DFT code's and VASP's mean charges of an element differed by 0.01 e in the median, and by about 0.3 e at most, in perchlorates, where our DFT code's match a calculation with all the electrons."}, "notes": ["Sites are numbered by element in the order of the structure's list, and are given only where an element's atoms differ by 0.05 e or more.", "A Bader charge is not an oxidation state: in a salt it's usually smaller, and in an alloy it also counts how the atoms share the space.", "Our own script averages the atoms' charges, and gives any maximum of the density on a bond between two like atoms of a non-metal or metalloid to those atoms.", "Electrons between the atoms, as in an electride, count as an atom's unless the density has a maximum there.", "The remaining notes are on the crystal's structure and ground state.", "r²SCAN can give a metal moments that are too large, or that the real one lacks, and can choose the wrong order.", "r²SCAN's large moments on Mn made several metals' volumes over 5% too large in our tests."], "structure": {"cell": {"a": 3.134, "c": 11.579}, "sites": [["V", "1a", 0, 0, 0], ["Mn", "2h", 0.5, 0.5, 0.122], ["Mn", "2h", 0.5, 0.5, 0.3754], ["Ga", "1b", 0, 0, 0.5], ["Ga", "2g", 0, 0, 0.2454]], "relaxed_in": "r²SCAN", "starting_structure": "a calculated one from the Alexandria database"}, "values": {"mean_charges_e": {"V": 0.61, "Mn": 0.15, "Ga": -0.4}, "charges_of_unlike_sites_e": {"Mn1": -0.03, "Mn2": 0.33, "Ga1": -0.35, "Ga2": -0.43}, "mean_basin_volumes_Å3": {"V": 12.0, "Mn": 13.4, "Ga": 16.1}}, "ground_state": {"method": "r²SCAN", "program": "our DFT code", "energy_above_hull_meV_per_atom": 54, "magnetic_order": "ferrimagnetic"}, "run_times": {"this_property": ["Our DFT code, r²SCAN single point with Bader charges (8 atoms, 726 k-points, spin-polarised): 2.2 min on 4 vCPUs (Intel Xeon)."]}}